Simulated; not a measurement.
{"material": "amorphous Sn₆₉Zn₂₅Ga₆ oxide", "nominal_atomic_percent": {"Ga": 2.21, "O": 63.24, "Sn": 25.37, "Zn": 9.19}, "how_its_cells_were_made": "The learned potential PET-MAD-S 1.6 cooled 6 melts of about 98 atoms (starting temperature 3300 to 4100 K) at 72 to 220 K/ps, with its pressure corrected to DFT's, to 45% of their starting temperature, and then to 300 K in a few ps. VASP, in r²SCAN+rVV10 without spin, then relaxed each glass's atoms and volume at 0 K. Springs kept the hot anions from pairing. So fast a quench leaves more disorder than a real glass has, and the composition may really crystallise or unmix.", "cell": "Number 6 of 6. One cell's values scatter about the glass's.", "atoms_in_the_cell": {"Ga": 2, "O": 62, "Sn": 25, "Zn": 9}, "structure": {"method": "A learned potential's quench, last relaxed in r²SCAN+rVV10 by our DFT code.", "cubic_cell_side_angstrom": 10.718, "positions_angstrom": {"Ga": [[0.88, 3.38, 3.28], [6.43, 1.21, 3.77]], "O": [[8.51, 4.68, 0.3], [7.67, 7.52, 10.28], [6.75, 2.79, 4.66], [4.41, 1.13, 8.52], [0.54, 0.34, 0.31], [8.62, 4.96, 2.93], [1.15, 1.97, 4.65], [3.15, 10.42, 5.55], [7.35, 1.42, 2.12], [6.44, 1.85, 10.23], [5.81, 7.16, 1.87], [1.64, 6.76, 3.74], [4.72, 1.32, 3.08], [10.16, 7.84, 2.44], [2.32, 7.9, 1.11], [0.95, 4.8, 7.17], [0.55, 4.88, 1.91], [0.54, 7.38, 6.65], [2.55, 2.73, 2.67], [7.03, 10.13, 9.34], [1.44, 2.97, 0.11], [6.96, 1.07, 7.22], [6.09, 6.33, 7.67], [3.11, 10.38, 10.49], [8.75, 10.21, 5.31], [5.67, 3.46, 7.36], [8.96, 2.09, 0.04], [7.37, 8.85, 3.12], [10.66, 8.09, 9.56], [5.56, 9.82, 0.79], [9.56, 0.06, 8.84], [8.72, 9.73, 0.67], [8.35, 8.5, 7.49], [6.53, 8.04, 5.6], [2.25, 10.72, 2.54], [10.29, 2.49, 2.22], [5.98, 0.01, 5.08], [2.06, 6.59, 9.19], [6.04, 4.41, 10.15], [4.08, 2.22, 0.42], [9.36, 2.46, 5.86], [7.62, 4.88, 5.81], [5.08, 9.51, 7.56], [3.27, 4.73, 5.86], [3.31, 3.93, 8.7], [0.21, 4.87, 9.74], [5.45, 5.81, 4.41], [9.93, 0.02, 3.21], [5.97, 3.92, 2.24], [1.09, 2.24, 7.92], [3.74, 2.14, 5.81], [3.53, 5.23, 0.8], [0.83, 9.19, 4.46], [8.93, 5.9, 8.07], [3.94, 8.65, 3.49], [0.46, 10.64, 6.58], [4.19, 8.06, 9.69], [0.46, 4.68, 4.58], [3.12, 7.54, 6.3], [8.51, 3.05, 8.3], [2.01, 9.6, 8.28], [9.12, 7.06, 4.86]], "Sn": [[6.97, 4.64, 3.85], [9.31, 8.88, 3.94], [1.74, 9.11, 6.33], [2.27, 1.22, 0.82], [7.09, 8.58, 1.16], [4.95, 10.0, 9.55], [7.19, 3.31, 0.79], [4.76, 0.52, 6.59], [0.12, 6.41, 8.39], [2.19, 4.79, 10.18], [2.45, 3.26, 6.95], [5.0, 2.96, 9.24], [5.62, 7.79, 3.86], [2.09, 8.56, 9.96], [2.97, 1.15, 4.07], [8.82, 8.96, 9.38], [10.29, 6.04, 3.31], [9.58, 0.7, 1.4], [1.78, 6.06, 5.62], [7.85, 6.79, 6.55], [2.03, 8.61, 2.95], [7.98, 1.21, 9.04], [10.24, 0.83, 5.13], [10.25, 3.75, 0.58], [7.48, 2.95, 6.54]], "Zn": [[7.39, 5.7, 9.46], [4.21, 7.05, 0.78], [7.24, 9.79, 6.45], [5.41, 0.93, 1.28], [10.26, 3.36, 7.46], [4.06, 3.71, 1.88], [4.61, 7.61, 7.62], [0.72, 0.42, 8.48], [5.14, 5.14, 6.4]]}}, "density": {"method": "The volume that VASP's r²SCAN+rVV10 gave after the learned potential's quench.", "known_error": "It was 4% from the measured density (root mean square) in 45 oxide glasses and dense films.", "g_per_cm3": 6.32}, "thermal_conductivity": {"method": "Calculated by the harmonic theory of Allen and Feldman, in r²SCAN+rVV10 without spin, by our plane-wave PAW DFT code. That relaxed the cell's atoms again at its volume, to 0.003 eV/Å, and found its force constants by perturbation theory, at 500 eV and Γ. They were interpolated to 4×4×4 wavevectors, with the long-ranged forces of the Born charges. A mode's diffusivity sums its couplings to the others by the heat flux, and we gave that sum's delta function a Gaussian's standard deviation of 1.1 meV, which is four spacings of the lower half of the modes. The modes have Bose–Einstein statistics, and the structure is frozen at every temperature. Anharmonicity, the long free paths of sound waves, any electrons' heat and a film's interfaces are left out.", "known_error": "It usually reads low, and it failed its check on films. For about 55 bulk oxide glasses at room temperature, it gave a median 0.8 of the measured value, and 0.65 to 1.1 for eight in ten. About a quarter of those were measured as diffusivities, which we multiplied by our own heat capacities. For 19 oxide and nitride films the median was 0.8 too, but that range was 0.5 to 1.6, and it predicted the changes between one laboratory's films no better than assuming none. In–Zn and In–Ga–Zn oxides read 0.45 to 0.75, and no oxide of Hf or Zr could be checked. Other temperatures are nearly unchecked, and the cold values can be much lower still, as Si₃N₄'s was at 100 K.", "at_300_k_w_per_m_k": 0.789, "along_x_y_and_z_at_300_k_w_per_m_k": [0.791, 0.803, 0.773], "by_temperature_w_per_m_k": {"100 K": 0.429, "150 K": 0.57, "200 K": 0.67, "250 K": 0.74, "300 K": 0.789, "400 K": 0.85, "500 K": 0.883, "600 K": 0.903}}, "dielectric_response": {"method": "Perturbation theory in r²SCAN+rVV10 by our DFT code, on a shifted 2×2×2 mesh, with the ions' part from the harmonic modes at Γ. One soft mode can dominate that part in a cell.", "known_error": "These weren't themselves checked against measurements. In 356 oxide cells both constants were a median 2% above those of a method in VASP, whose static constant erred by about 25% against measured oxides. That one was 1.6 to 1.8 times too high for five of nine films with much La or Zr, and only 0.4 to 0.6 of the four highest measured constants, those of Nb₂O₅, SrTa₂O₆, LaLuO₃ and a bismuth borate.", "electronic_dielectric_constant": 4.22, "static_dielectric_constant": 14.1, "mean_born_charges_e": {"Ga": 2.96, "O": -2.06, "Sn": 4.03, "Zn": 2.29}}, "notes_on_the_results": {"remarks": ["1 of the 6 melts showed Bragg peaks at first, and ended amorphous only when cooled again, faster."]}, "run_times": ["r²SCAN+rVV10 relaxation, perturbation theory with a field and Allen–Feldman sums in our DFT code (98 atoms): 675 s on 16 vCPUs (AMD EPYC)."]}